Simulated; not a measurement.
{"formula": "BaSO4", "space_group": "Pnma", "property": "electric field gradients and quadrupole couplings", "method": {"name": "r²SCAN", "program": "dft", "known_error": "In our tests on 74 crystals, 83 quadrupole couplings of various elements lay typically 10% from the measured ones, and within 25% four times in five, though small ones can be far off."}, "notes": ["The gradients are for atoms at rest. Vzz is the tensor's principal value of largest size. A coupling is the size of eQVzz/h, for the isotope's tabulated quadrupole moment Q (Stone, IAEA, INDC(NDS)-0833, 2021). A site's number counts its element's sites in the structure's order.", "The remaining notes are on the crystal's structure and ground state.", "The gap in r²SCAN is typically 20 to 30% too narrow, by our tests."], "caution": "Some of these results are doubtful; see the notes after them.", "values": {"sites": {"Ba": {"Vzz_1e21_V_per_m2": -6.25, "asymmetry": 0.94, "isotope": "137Ba", "quadrupole_coupling_size_MHz": 35.6, "highest_NQR_line_MHz": 20.3}, "S": {"Vzz_1e21_V_per_m2": -0.83, "asymmetry": 0.79, "isotope": "33S", "quadrupole_coupling_size_MHz": 1.39, "highest_NQR_line_MHz": 0.765}, "O1": {"Vzz_1e21_V_per_m2": 13.1, "asymmetry": 0.02, "Vzz_axis": "towards a neighbouring S", "isotope": "17O", "quadrupole_coupling_size_MHz": 8.12, "highest_NQR_line_MHz": 2.44}, "O2": {"Vzz_1e21_V_per_m2": 13.1, "asymmetry": 0.01, "Vzz_axis": "towards a neighbouring S", "isotope": "17O", "quadrupole_coupling_size_MHz": 8.08, "highest_NQR_line_MHz": 2.43}, "O3": {"Vzz_1e21_V_per_m2": 13.0, "asymmetry": 0.03, "Vzz_axis": "towards a neighbouring S", "isotope": "17O", "quadrupole_coupling_size_MHz": 8.02, "highest_NQR_line_MHz": 2.41}}}, "structure": {"cell": {"a": 8.905, "b": 5.454, "c": 7.177}, "sites": [["Ba", "4c", 0.1845, 0.25, 0.1577], ["S", "4c", 0.0635, 0.25, 0.6906], ["O", "4c", 0.1851, 0.25, 0.5502], ["O", "4c", 0.4135, 0.25, 0.8942], ["O", "8d", 0.0807, 0.0291, 0.8115]], "relaxed_in": "r²SCAN", "starting_structure": "a calculated one from the Materials Project"}, "measured": ["The measured quadrupole coupling of its S atoms is 1.76 MHz, for ³³S, by solid-state NMR (quoted by Gerothanassis and Kridvin, Molecules, 2024).", "The measured asymmetry of the field gradient of its S atoms is 0.68, by solid-state NMR (quoted by Gerothanassis and Kridvin, Molecules, 2024)."], "ground_state": {"method": "r²SCAN", "program": "dft", "energy_above_hull_meV_per_atom": 0, "magnetic_order": "none"}, "notes_on_the_results": {"notes": ["By Löwdin's projections, O1's p orbital along the axis of Vzz holds 1.44 electrons, and the two across it 1.77 each on average; O2's p orbital along the axis of Vzz holds 1.45 electrons, and the two across it 1.78 each on average; O3's p orbital along the axis of Vzz holds 1.44 electrons, and the two across it 1.77 each on average. These counts move charge from anions to cations, so they compare only between sites with like neighbours, and to about 0.03 electron. In our tests such counts followed large changes of a gradient, but not always those of about 10%.", "Where the asymmetry is near 1, Vzz's sign and axis say little.", "The remaining notes are on the crystal's structure and ground state.", "The crystal's relaxation began in space group P2_12_12_1 with 24 atoms in the primitive cell, and ended within 0.03 Å of the higher symmetry of space group Pnma.", "Learned potentials relaxed some other structures of this formula and put them higher, and DFT didn't calculate them, so one may still be lower."]}, "run_times": {"this_property": ["r²SCAN single point with electric field gradients (24 atoms, 120 k-points): 14 s on 16 vCPUs (AMD EPYC).", "r²SCAN single point (24 atoms, 120 k-points): 12 s on 16 vCPUs (AMD EPYC).", "Together these used 6.9 vCPU-minutes."]}}